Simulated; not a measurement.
{"material": "amorphous Ge₃₅Sb₂₅S₄₀", "family": "infrared chalcogenide glasses", "design": {"base": "Sb", "second": "Ge", "second_percent": 35, "third": "S", "third_percent": 40, "fourth": null, "fourth_percent": 0}, "nominal_atomic_percent": {"Ge": 35.0, "S": 40.0, "Sb": 25.0}, "method": "One cell of this glass, which learned potentials quenched from the melt and DFT then relaxed. One cell's values scatter about the glass's. The melts were cooled under a load, which was chosen to bring six trial glasses near their measured densities. So fast a quench leaves more disorder than a real glass has, and the composition may really crystallise or unmix. VASP then calculated the cells in r²SCAN+rVV10 at one k-point, without spin. A cell counts as relaxed if no force is over 0.15 eV/Å. A learned potential proposes how the ions follow a strain or a field, and directions in which it slides are pinned. That can leave one cell's modulus a fifth too high. The moduli are Voigt's averages, an upper bound. Neighbours are counted within 0.4 Å of the sum of their covalent radii but not across four-membered rings, and their means are over the atoms. The mean bond length averages each kind of bond's median. The formation energy is from the elements' crystals and molecules, whose runs had their own cutoff and k-meshes, with no correction. The electrons' responses are plain r²SCAN's. The spectrum is of independent electrons on a finer mesh, with the empty bands raised by HSE06's shift. Tauc's line is fitted where α is 100,000 to 400,000 per cm. The index is at 1550 nm, from that spectrum alone. The index leaves out the defects' absorption, below the Tauc gap or under 0.25 eV in r²SCAN. A nearly gapless cell's index can be a fifth from the others'.", "check_against_measurements": {"summary": "Against measurements on chalcogenide films and glasses, this method's mean error, and its root-mean-square error in a change, were: density 3% low and 4% (32 cases, and 1 with no value); Young's modulus 14% low and 20% (32 cases); index 7% high and 11% (18 cases); dielectric constant κ 4% high and 24% (8 cases, and 2 with no value); Tauc gap 22% low and 29% (27 cases). Over amorphous materials of all sorts, they were 1% high and 2% for 50 bond lengths, and 1% high and 13% for 53 coordination numbers. Between like materials the Tauc gap did no better than predicting no change. There were too few cases to judge dielectric constant κ. No formation energy or thermal conductivity was compared.", "properties": {"density": {"bar": "met", "least_change_taken_as_resolved": "10%"}, "Young's modulus": {"bar": "missed, with an error in a change of 20%, against a bar of 13% and 44% for predicting no change", "least_change_taken_as_resolved": "22%"}, "refractive index": {"bar": "missed, with an error in a change of 11%, against a bar of 3.5% and 22% for predicting no change", "least_change_taken_as_resolved": "13%"}, "mean bond length": {"bar": "missed, with an error in a change of 2.7% among films, against a bar of 2% and 22% for predicting no change", "least_change_taken_as_resolved": "4%"}, "mean coordination number": {"bar": "missed, with an error in a change of 13% (15% among films), against a bar of 10% and 69% for predicting no change", "least_change_taken_as_resolved": "17%"}}, "failed": {"Tauc gap, between like materials": "an error in a change of 29%, against a bar of 9% and 24% for predicting no change"}}, "atoms_in_the_cell": {"Ge": 34, "S": 39, "Sb": 24}, "density_g_per_cm3": 4.299, "youngs_modulus_gpa": 35.784, "mean_coordination": 3.052, "mean_bond_length_angstrom": 2.483, "formation_energy_ev_per_atom": -0.102, "bulk_modulus_gpa": 25.931, "shear_modulus_gpa": 14.088, "failures": [], "structure_from_the_learned_potential": {"cubic_cell_side_angstrom": 13.654, "positions_angstrom": {"Ge": [[0.307, 7.804, 11.316], [4.46, 7.957, 3.408], [5.183, 12.041, 6.231], [2.233, 8.034, 0.957], [8.027, 3.408, 1.534], [10.527, 0.955, 5.847], [5.648, 1.211, 11.1], [0.98, 3.596, 0.875], [5.183, 2.45, 13.224], [2.432, 7.271, 10.084], [3.514, 3.679, 1.024], [10.981, 9.72, 5.094], [2.538, 6.501, 4.421], [12.979, 9.311, 7.902], [0.717, 4.349, 8.894], [8.133, 9.056, 12.549], [2.461, 3.444, 10.388], [7.97, 7.835, 5.383], [0.048, 2.515, 7.289], [2.511, 12.668, 11.668], [9.607, 0.863, 13.311], [10.303, 7.894, 12.606], [8.158, 13.303, 7.927], [6.442, 4.667, 2.958], [9.543, 9.313, 2.055], [0.85, 13.381, 1.612], [12.603, 4.902, 10.535], [4.876, 12.231, 0.265], [6.129, 8.857, 10.307], [13.316, 1.478, 11.241], [7.105, 2.184, 5.507], [11.629, 8.164, 10.509], [0.316, 8.71, 3.937], [12.452, 2.2, 3.218]], "S": [[7.623, 10.441, 10.896], [11.632, 2.965, 11.258], [3.57, 9.481, 1.982], [1.718, 6.273, 8.197], [12.196, 0.316, 4.463], [0.192, 10.654, 2.93], [9.657, 5.737, 12.73], [12.511, 10.87, 6.184], [6.468, 11.87, 8.1], [4.956, 12.703, 11.498], [7.876, 10.184, 0.838], [4.435, 3.604, 3.084], [9.177, 2.106, 4.433], [9.434, 12.678, 6.234], [12.867, 4.044, 4.486], [10.993, 9.996, 9.398], [11.3, 8.638, 0.802], [7.05, 3.718, 13.13], [5.809, 0.69, 0.937], [1.801, 8.483, 5.53], [0.666, 10.884, 9.076], [1.07, 1.934, 2.615], [6.53, 7.537, 12.085], [11.942, 7.883, 4.247], [6.94, 7.755, 8.49], [2.831, 13.481, 0.219], [0.423, 0.996, 9.189], [7.497, 1.765, 7.703], [9.199, 13.288, 9.878], [8.823, 7.517, 3.224], [10.166, 10.957, 3.384], [11.95, 6.209, 7.281], [13.412, 5.897, 12.414], [9.416, 9.151, 6.529], [1.489, 2.407, 12.256], [0.954, 6.983, 2.523], [3.216, 11.803, 7.237], [2.887, 10.344, 12.172], [10.561, 12.492, 13.085]], "Sb": [[5.781, 4.42, 8.905], [11.026, 2.664, 7.795], [4.211, 2.003, 8.948], [10.538, 6.045, 9.281], [12.349, 12.299, 9.284], [5.887, 9.621, 5.001], [4.09, 5.415, 11.119], [12.838, 12.67, 12.143], [8.375, 1.726, 10.977], [10.319, 4.876, 1.294], [6.354, 7.028, 1.727], [3.996, 6.158, 0.282], [0.701, 9.666, 13.181], [5.267, 0.438, 4.527], [1.461, 13.172, 6.12], [3.153, 1.842, 5.853], [4.897, 8.089, 7.216], [2.19, 12.008, 3.559], [8.126, 0.721, 1.856], [10.768, 4.652, 5.735], [3.619, 9.627, 9.528], [11.701, 2.462, 0.513], [7.112, 4.866, 5.549], [4.439, 5.242, 6.516]]}}, "structure_relaxed_by_dft": {"cubic_cell_side_angstrom": 13.69, "positions_angstrom": {"Ge": [[0.442, 7.742, 11.351], [4.438, 7.908, 3.424], [5.212, 12.299, 6.311], [2.23, 8.022, 1.058], [8.046, 3.489, 1.606], [10.564, 0.937, 5.779], [5.653, 1.301, 11.083], [1.054, 3.555, 0.721], [5.265, 2.488, 13.27], [2.542, 7.078, 10.103], [3.594, 3.799, 0.975], [10.933, 9.668, 5.167], [2.453, 6.44, 4.365], [13.064, 9.283, 7.914], [0.731, 4.342, 8.942], [8.229, 9.102, 12.517], [2.558, 3.268, 10.19], [7.847, 7.952, 5.178], [0.066, 2.535, 7.357], [2.744, 12.682, 11.637], [9.623, 0.896, 13.448], [10.409, 7.939, 12.661], [8.24, 13.409, 8.008], [6.448, 4.803, 2.952], [9.589, 9.361, 2.049], [0.829, 13.39, 1.606], [12.667, 4.869, 10.597], [4.951, 12.371, 0.464], [6.179, 8.861, 10.298], [13.372, 1.425, 11.256], [7.091, 2.305, 5.616], [11.756, 8.143, 10.571], [0.277, 8.755, 3.94], [12.557, 2.27, 3.209]], "S": [[7.652, 10.482, 10.871], [11.683, 2.925, 11.296], [3.474, 9.51, 2.137], [1.667, 6.266, 8.174], [12.258, 0.328, 4.42], [0.156, 10.737, 2.984], [9.737, 5.771, 12.834], [12.453, 10.856, 6.239], [6.513, 11.996, 8.148], [5.156, 12.812, 11.747], [7.947, 10.215, 0.784], [4.438, 3.749, 3.113], [9.183, 2.162, 4.453], [9.477, 12.722, 6.286], [12.997, 4.105, 4.533], [11.035, 9.915, 9.393], [11.384, 8.73, 0.813], [7.125, 3.836, 13.237], [5.703, 0.834, 1.181], [1.77, 8.452, 5.531], [0.617, 10.893, 9.157], [1.113, 1.939, 2.557], [6.714, 7.506, 12.013], [11.938, 7.897, 4.257], [6.901, 7.722, 8.477], [2.808, 13.431, 0.228], [0.368, 0.896, 9.181], [7.716, 1.877, 7.765], [9.259, 13.381, 9.981], [8.898, 7.529, 3.156], [10.108, 10.956, 3.483], [11.983, 6.226, 7.308], [13.492, 5.864, 12.483], [9.357, 8.949, 6.548], [1.548, 2.327, 12.195], [0.781, 7.029, 2.494], [3.255, 11.889, 7.324], [3.125, 10.306, 12.221], [10.622, 12.564, 13.268]], "Sb": [[5.525, 4.094, 8.606], [11.076, 2.601, 7.748], [3.98, 1.623, 8.576], [10.618, 6.035, 9.342], [12.283, 12.27, 9.312], [5.777, 9.706, 5.031], [4.259, 5.128, 10.951], [12.823, 12.672, 12.172], [8.379, 1.771, 11.161], [10.406, 4.908, 1.359], [6.238, 7.086, 1.615], [3.948, 6.295, 0.125], [0.902, 9.663, 13.15], [5.123, 0.716, 4.735], [1.372, 13.082, 6.172], [2.528, 2.021, 6.005], [4.843, 8.138, 7.226], [2.196, 12.043, 3.601], [8.083, 0.796, 1.989], [10.85, 4.66, 5.727], [3.592, 9.544, 9.659], [11.733, 2.499, 0.53], [7.197, 5.112, 5.497], [4.445, 5.375, 6.324]]}}, "run_times": ["melt and quench on a learned NEP in LAMMPS, and an anneal on PET-MAD-S 1.6, 6 runs (97 to 103 atoms): 972 to 2,009 s each on 4 vCPUs (AMD EPYC).", "r²SCAN+rVV10 relaxation in VASP, 6 runs (97 to 103 atoms): 384 to 881 s each on 16 vCPUs (AMD EPYC, Intel Xeon).", "r²SCAN response to a field in VASP, with no result, 2 runs: 104 to 7,526 s each on 16 vCPUs (AMD EPYC).", "r²SCAN+rVV10 elastic constants in VASP, 6 runs (97 to 103 atoms): 870 to 1,289 s each on 16 vCPUs (AMD EPYC).", "HSE06 levels in VASP, 4 runs (97 to 103 atoms): 189 to 301 s each on 16 vCPUs (AMD EPYC).", "r²SCAN optical spectrum in VASP, 4 runs (97 to 103 atoms): 541 to 818 s each on 16 vCPUs (AMD EPYC).", "r²SCAN response to a field in VASP, 2 runs (97 to 103 atoms): 3,012 to 4,528 s each on 16 vCPUs (Intel Xeon).", "r²SCAN+rVV10 force constants in VASP, 2 runs (97 to 103 atoms): 442 to 572 s each on 16 vCPUs (AMD EPYC, Intel Xeon)."]}